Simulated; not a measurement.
{"formula": "Rb3LiMg2Cl8", "space_group": "P-3m1", "property": "effective masses", "method": {"name": "r²SCAN+rVV10 without spin–orbit coupling or phonons, as the bare bands' conductivity masses, averaged over each edge's carriers at 300 K", "program": "The DFT code and BoltzTraP2 26.3.1", "known_error": "We have no test on bands as narrow as its holes', whose masses depend strongly on the functional, and whose real carriers often hop as small polarons, while in our tests the electrons' masses of 12 semiconductors were 8% off HSE06's."}, "notes": ["A carrier's mass is the harmonic mean over directions.", "The distance to the next band is the least at one k-point, among the states within 0.1 eV of the edge.", "Values are capped at 50 mₑ. A heavier mass is only rough, and the interpolation's noise can make it far too light.", "The remaining notes are on the crystal's structure and ground state.", "The gap of a halide in r²SCAN+rVV10 is typically 25 to 35% too narrow, by our tests."], "values": {"electron_mass_mₑ": 0.45, "electron_masses_by_direction_mₑ": {"in the ab plane": 0.45, "along c": 0.44}, "electron_density_of_states_mass_mₑ": 0.44, "effective_density_of_conduction_states_at_300_K_per_cm3": 7.3e+18, "conduction_bottom_at": "Γ", "distance_to_the_next_conduction_band_eV": 1.71, "hole_mass_mₑ": 3.0, "hole_masses_by_direction_mₑ": {"in the ab plane": 2.0, "along c": "over 50"}, "hole_density_of_states_mass_mₑ": 5.8, "effective_density_of_valence_states_at_300_K_per_cm3": 3.5e+20, "valence_top_at": "Γ", "distance_to_the_next_valence_band_eV": 0.04}, "structure": {"cell": {"a": 7.053, "c": 9.092}, "sites": [["Rb", "1a", 0, 0, 0], ["Rb", "2d", "1/3", "2/3", 0.3807], ["Li", "1b", 0, 0, 0.5], ["Mg", "2d", "1/3", "2/3", 0.7901], ["Cl", "2d", "1/3", "2/3", 0.0403], ["Cl", "6i", 0.1619, 0.8381, 0.6779]], "relaxed_in": "r²SCAN+rVV10", "starting_structure": "a calculated one from the Alexandria database"}, "ground_state": {"method": "r²SCAN+rVV10", "program": "dft", "energy_above_hull_meV_per_atom": 60, "magnetic_order": "none"}, "notes_on_the_results": {"notes": ["Holes, whose edge lies at Γ: 2.03 mₑ in the ab plane and 90 along c, with a harmonic mean of 3.01. Their density-of-states mass, with all bands and valleys, is 5.77 mₑ. At the edge's own wavevector, the next band lies 0.08 eV lower. Among the states within 0.1 eV of the edge, that vertical distance falls to about 0.04 eV."]}, "run_times": {"this_property": ["r²SCAN+rVV10 single point with band energies, 5 runs (14 atoms, 36 k-points): from 6 s (bands at 24 k-points) to 39 s (bands at 320 k-points) on 16 vCPUs (Intel Xeon), summing to 2.1 min.", "BoltzTraP2, band interpolation and Boltzmann transport (14 atoms, 9 bands, 386 irreducible k-points): 6 s on 4 vCPUs (AMD EPYC).", "Together these used 34 vCPU-minutes."]}}